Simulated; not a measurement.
{"formula": "SrLaAgSe2S", "space_group": "Cmcm", "property": "point defect", "of": {"defect": "Mg on La's site"}, "method": {"name": "HSE06 supercell at one k-point, with the atoms held where r²SCAN+rVV10 left them after a search in PBEsol, and corrected for its size", "program": "VASP 6.6.1, with our DFT code for the band gap and the permittivities, and pydefect 0.10.1 for the correction", "known_error": "Only two deep acceptors' levels were checked, which were 0.06 and 0.13 eV deeper than measured; it binds localised holes less deeply than our study in r²SCAN, by up to 2 eV in the widest gaps."}, "notes": ["Charges from +1 to −1 were calculated, in a supercell of 60 atoms whose images lie 10.8 Å apart. There, at one mean-value k-point, away from Γ, VASP relaxed ten defect structures with PBEsol, and then, with r²SCAN+rVV10, the best at each charge that the defect held. A relaxation stops, often at its first step in the second functional, once it is predicted to gain under 4 meV more in the first or 8 meV in the second, and that gain is counted. One that runs out of steps may have up to 50 meV left. The size correction (after Kumagai and Oba) uses a static permittivity of 12.6 to 18.0 by axis.", "Only the nearest neighbours are listed, so longer bonds may be left out.", "The remaining notes are on the crystal's structure and ground state.", "r²SCAN+rVV10 puts Cu's and Ag's filled d levels too high, so such a compound's gap is typically 0.6 to 1.1 eV too narrow, and can close."], "caution": "Some of these results are doubtful; see the notes after them.", "structure": {"cell": {"a": 4.251, "b": 13.63, "c": 10.77}, "sites": [["Ag", "4c", 0, 0.4772, 0.25], ["Sr", "4c", 0, 0.7426, 0.25], ["La", "4a", 0, 0, 0], ["Se", "8f", 0, 0.352, 0.065], ["S", "4c", 0, 0.0852, 0.25]], "relaxed_in": "r²SCAN+rVV10", "starting_structure": "a calculated one from the Open Quantum Materials Database"}, "values": {"host_band_gap_eV": 2.31, "stable_charges": [0, -1], "further_charges_may_be_stable": true, "transition_levels": [{"charges": "0/-1", "above_valence_band_eV": null, "below_conduction_band_eV": null}]}, "ground_state": {"method": "r²SCAN+rVV10", "program": "our DFT code", "energy_above_hull_meV_per_atom": 26, "magnetic_order": "none"}, "notes_on_the_results": {"notes": ["VASP then ran HSE06 on two of the defect's structures and on the perfect cell, with the atoms held. Those are the states that were stable in r²SCAN or might become so, and the hybrid hasn't tested any other charge. The valence-band top is the perfect cell's highest level, moved by r²SCAN's step from its k-point to the true top, and the gap of 2.3 eV is HSE06's by our DFT code.", "As the Fermi level rises through the gap, the defect's charge goes from 0 to −1. (0/−1) isn't settled: at a charge of 0, the study in r²SCAN, with self-interaction taken out, traps its hole, and the hybrid binds it less than that study does, and by under 0.6 eV if at all, on a structure from that study. It isn't known whether the defect can turn positive.", "Counting from the valence-band top, the study from r²SCAN+rVV10's energies, in the same gap, has (0/−1) at 0.33 eV. That study's energy at a charge of 0 isn't plain r²SCAN's, whose self-interaction tends to spread a carrier. The trapped hole's energy is taken from its orbital, as calculated in the same structure without that carrier.", "At a charge of −1, it has 2 S at 2.86 Å, 4 Se at 2.87 Å and 4 Ag at 3.45 Å, where La had 2 S at 2.93 Å, 4 Se at 3.01 Å and 4 Ag at 3.44 Å.", "With self-interaction taken out, the study in r²SCAN traps a hole 0.33 eV from the valence-band top, at a charge of 0. Methods can differ by half an eV or more on such a carrier, even on one structure.", "Much of the conduction-band bottom lies on La, whose 4f levels r²SCAN+rVV10 misplaces, so the defect's levels are less sure than usual.", "These further numbers aren't settled. A state at a charge of 0 isn't counted, since a carrier is bound less than in r²SCAN with its self-interaction taken out. If it is counted, then by HSE06's own states, at 0 and −1, (0/−1) lies 0.14 eV above the valence-band top. The energy of so spread a hole depends on the cell. At its one k-point, the perfect crystal's highest filled level lies 0.17 eV below the valence-band top, and the hole gains up to 0.08 eV by exchange with itself.", "No starting structure put a second hole into the first one's distortion, so a state with two may lie lower than any here, which would deepen its level or add one."]}, "run_times": {"this_property": ["Our DFT code, r²SCAN single point, 2 runs (12 atoms): 12 s (48 k-points) and 20 s (144 k-points) on 4 vCPUs (AMD EPYC).", "Our DFT code, r²SCAN single point with band energies, 2 runs (12 atoms, 48 k-points): 16 s (bands at 16 k-points) and 19 s (bands at 52 k-points) on 4 vCPUs (AMD EPYC).", "Our DFT code, HSE06 single point with band energies (12 atoms, 48 k-points, bands at 2 k-points): 2.5 min on 16 vCPUs (AMD EPYC).", "Our DFT code, r²SCAN single point with band energies (12 atoms, 96 k-points, bands at 4 k-points): 20 s on 4 vCPUs (AMD EPYC).", "Our DFT code, r²SCAN DFPT Γ-point phonons, permittivity and Born charges with their ground state (12 atoms, 81 k-points, further k-points of its own for the field's response): 72 s on 16 vCPUs (AMD EPYC).", "pydefect, finite-size charge corrections, 18 runs: 2 to 4 s each on 4 vCPUs, summing to 46 s.", "Its runs, timed or not, include those on the perfect crystal, and the semilocal search for the defect's structures."]}}